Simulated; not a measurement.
{"subject": "Segregation of P in place of Cu to the metastable form of the coincidence interface of Al-terminated θ-CuAl2(001) with Ta-terminated WC-type TaN(0001)", "series": ["Guests in place of Cu at the metastable form of the coincidence interface of Al-terminated θ-CuAl2(001) with Ta-terminated WC-type TaN(0001), in which the guest changes", "P in place of Cu at the interfaces of CuAl2 (θ phase), in which the other material or the faces that meet changes"], "method": "Plane-wave PAW r²SCAN, at a cutoff of 510 eV, with no spin–orbit coupling, zero-point energy or entropy. The periodic cell has 198 sites and one guest for every 1.08 nm² of the interface, 8.5 Å from its images. Its size is fixed, and its second interface, whose atoms are held, is 13.0 Å away across the CuAl2. The learned potential PET-MAD proposed forms at the interface from 45 starts. r²SCAN relaxed 6 of those forms, mostly the likeliest to be lowest. The perfect crystal, in a cell of 96 sites, was searched likewise. Throughout, the perfect crystal included, the guest replaces one Cu atom. It may prefer another sort of site, which isn't compared here. A guest beside a vacancy wasn't tried, and a large one may lie lower there. Nor was it tried on the sites of the TaN or inside that, where it may lie lower. Relaxations ran to 0.015 eV/Å, looser than the program's default, on 4 k-points with a Gaussian smearing of 0.25 eV. Each energy is a single point on 22 k-points, at a smearing of 0.15 eV, with a search for lower electronic states, extrapolated to no smearing. In those the program solves a few k-points and interpolates to the rest, which isn't its default, and the search's trials take a coarser mesh. The other cells' meshes are about as dense. The other methods are such single points on r²SCAN's lowest structures, scaled to their own volume of CuAl2: PBEsol (480 eV, lengths × 1.0011) and RPBE (480 eV, lengths × 1.0199). Neighbours are an element's atoms up to 1.25 times as far as its nearest. A Bader charge is left out where the program warned that the basins are ill-defined. A segregation energy is a form's energy less that of the guest's lowest form in the perfect crystal, so a negative one means that the interface binds it. Whether the guest would dissolve or precipitate isn't tested.", "known_errors": "In our tests on 6 cases at interfaces, twice the area moved the lowest segregation energy by 0.04 eV on average (8% of the mean size, and at most 0.11 eV), and the change in the work of separation by 0.07 eV on average (8% of the mean size, and at most 0.18 eV). Harder searches on other potentials found a form over 0.05 eV lower, in the bulk or at the interface, in none of 20 random cases, and on the faces in 4 of 20. None of those tests had a compound wire or SiO2. ", "lab_check": "Too few measurements could be compared to pass or fail our segregation energies at interfaces. Against the only one, a loosely measured enthalpy at Al's interface with Al₂O₃, r²SCAN bound the guest too weakly, by 57% of the measured size.", "clean_interface": {"method": "r²SCAN", "surface_cells_of_wire_and_partner": [3, 15], "angle_between_their_shortest_lattice_vectors_deg": 15.0, "wire_strain_percent": 0, "partner_principal_strains_percent": [0.1, -3.7], "wire_thickness_A": 13.0, "partner_thickness_A": 11.0, "wire_atoms_in_a_full_layer": 18, "wire_atoms_added_at_the_interface": 3, "wires_outer_layers": [{"atoms": 15, "spacing_from_the_partners_first_layer_A": 2.29}], "pairs_across_the_interface": {"Al-N": {"shortest_A": 3.72}, "Al-Ta": {"shortest_A": 2.7, "within_3.49_A": {"pairs_per_nm2": 38.9, "mean_A": 2.84}}, "Cu-N": {"shortest_A": 3.61}, "Cu-Ta": {"shortest_A": 2.63, "within_3.62_A": {"pairs_per_nm2": 2.8, "mean_A": 2.74}}}, "work_of_separation_J_m2": 3.94, "parted_face": "The faces keep the interface's own arrangement or number of atoms, so they aren't both perfect.", "work_of_adhesion_against_a_perfect_face_J_m2": 3.65, "work_of_parting_one_layer_within_the_wire_J_m2": 2.19, "found_by": "learned potentials' searches over translations and the number of the wire's formula units, with the lowest forms relaxed in r²SCAN. The orientation and termination were chosen, and the interface was kept sharp."}, "doubts": ["Some of these results are doubtful; see the notes after them."], "in_the_perfect_crystal": [{"form": "in place of Cu", "r²SCAN": {"site_without_the_guest": {"neighbours": "2 Cu at a mean 2.40 Å and 8 Al at a mean 2.56 Å", "Voronoi_volume_A3": 12.1}, "guest_to_neighbours_A": {"Cu": [2.37, 2.37], "Al": [2.65, 2.65, 2.65, 2.65, 2.65, 2.65, 2.65, 2.66]}, "guest_Voronoi_volume_A3": 13.2, "largest_move_of_the_host_A": 0.1, "guest_Bader_charge_e": -2.15}}], "at_the_interface": [{"form": "in place of Cu, 1.0 Å from the plane (the roomiest site)", "such_places_per_nm2": 0.93, "r²SCAN": {"site_without_the_guest": {"neighbours": "1 Cu at a mean 2.37 Å, 6 Al at a mean 2.76 Å and 3 Ta at a mean 2.74 Å", "Voronoi_volume_A3": 14.9}, "guest_to_neighbours_A": {"Cu": [2.26], "Ta": [2.55, 2.55, 2.58], "Al": [2.67, 2.82, 2.9, 2.99, 3.02, 3.06]}, "guest_Voronoi_volume_A3": 15.3, "largest_move_of_the_host_A": 0.29, "segregation_energy_eV": -1.71}}, {"form": "off its site, 2.8 Å from the plane, with one Cu site left empty 2.1 Å away", "such_places_per_nm2": 0.93, "r²SCAN": {"site_without_the_guest": {"neighbours": "3 Cu at a mean 2.44 Å and 7 Al at a mean 2.65 Å", "Voronoi_volume_A3": 13.2}, "guest_off_that_site_A": 2.08, "guest_to_neighbours_A": {"Cu": [2.28, 2.37], "Al": [2.38, 2.43, 2.47, 2.58, 2.65]}, "guest_Voronoi_volume_A3": 14.2, "largest_move_of_the_host_A": 0.65, "segregation_energy_eV": -0.7}}, {"form": "off its site, 2.8 Å from the plane, with one Cu site (the tightest) left empty 2.3 Å away", "such_places_per_nm2": 0.93, "r²SCAN": {"site_without_the_guest": {"neighbours": "1 Cu at a mean 2.33 Å and 7 Al at a mean 2.46 Å", "Voronoi_volume_A3": 12.6}, "guest_off_that_site_A": 2.3, "guest_to_neighbours_A": {"Al": [2.33, 2.38, 2.44, 2.45, 2.62], "Cu": [2.39, 2.41]}, "guest_Voronoi_volume_A3": 13.7, "largest_move_of_the_host_A": 0.56, "segregation_energy_eV": -0.54}}, {"form": "in place of Cu, 2.9 Å from the plane", "such_places_per_nm2": 0.93, "r²SCAN": {"site_without_the_guest": {"neighbours": "7 Al at a mean 2.49 Å and 1 Cu at a mean 2.41 Å", "Voronoi_volume_A3": 13.0}, "guest_off_that_site_A": 0.54, "guest_to_neighbours_A": {"Al": [2.32, 2.32, 2.37, 2.42, 2.68], "Cu": [2.95]}, "guest_Voronoi_volume_A3": 15.5, "largest_move_of_the_host_A": 0.45, "segregation_energy_eV": -0.5}}, {"form": "off its site, 2.5 Å from the plane, with one Cu site left empty 2.8 Å away", "such_places_per_nm2": 0.93, "r²SCAN": {"site_without_the_guest": {"neighbours": "6 Al at a mean 2.46 Å and 2 Cu at a mean 2.59 Å", "Voronoi_volume_A3": 13.6}, "guest_off_that_site_A": 2.77, "guest_to_neighbours_A": {"Al": [2.34, 2.34, 2.42, 2.42, 2.54, 2.87], "Cu": [2.65]}, "guest_Voronoi_volume_A3": 14.6, "largest_move_of_the_host_A": 0.56, "guest_Bader_charge_e": -2.36, "segregation_energy_eV": -0.41}}, {"form": "off its site, 2.4 Å from the plane, with one Cu site left empty 2.7 Å away", "such_places_per_nm2": 0.93, "r²SCAN": {"site_without_the_guest": {"neighbours": "7 Al at a mean 2.48 Å and 1 Cu at a mean 2.40 Å", "Voronoi_volume_A3": 12.8}, "guest_off_that_site_A": 2.74, "guest_to_neighbours_A": {"Al": [2.32, 2.36, 2.38, 2.42, 2.54, 2.67]}, "guest_Voronoi_volume_A3": 14.5, "largest_move_of_the_host_A": 0.51, "guest_Bader_charge_e": -2.56, "segregation_energy_eV": -0.34}}], "lowest_form": {"segregation_energy_eV": {"r²SCAN": -1.71, "PBEsol": -1.57, "RPBE": -1.42}, "agreement": "The methods agree on the sign. In r²SCAN, PBEsol and RPBE the interface binds the guest. They span 0.29 eV, or 17% of the largest."}, "cohesion": {"method": "The cell is parted between its two materials by 13 Å of vacuum, with a dipole correction, and relaxed. The change in the work of separation is the guest's energy on the faces less that in its lowest form at the interface (Rice and Wang's measure), so a positive one strengthens it and a negative one embrittles it. This is ideal brittle parting, with no plasticity, and it matters only as far as the guest gathers there. r²SCAN relaxed 4 of the potential's forms on the faces. The two materials stay joined at the cell's second interface.", "lab_check": "This sort missed its lab check, of the sign of a guest's effect on adhesion. With the guest in the lowest form that counted on either face, r²SCAN (in some cases r²SCAN+rVV10) had the right sign in 12 of 13 cases where it lowers a measured adhesion, and in 6 of 11 where it raises one (3 of 11 before we found values on oxides' faces unsound, and stopped counting them). With the guest kept on the wire's face those were 9 of 13 and 9 of 11. Most of the measurements are loose, and a bare face can be far more reactive than a real one.", "doubts": ["Some of these results are doubtful; see the notes after them."], "with_the_guest_on_the_face_of_the_wire": {"form": "in place of Cu, 0.9 Å beneath the outermost plane of the face of CuAl2, though open to the vacuum", "r²SCAN": {"site_without_the_guest": {"neighbours": "5 Al at a mean 2.53 Å and 1 Cu at a mean 2.45 Å"}, "guest_off_that_site_A": 0.54, "guest_to_neighbours_A": {"Cu": [2.38], "Al": [2.44, 2.52, 2.52, 2.56]}, "largest_move_of_the_host_A": 1.75, "change_in_work_function_eV": -0.04, "segregation_energy_eV": -2.14}, "change_in_work_of_separation_eV_per_guest": {"r²SCAN": -0.43, "PBEsol": -0.26, "RPBE": -0.38}, "at_this_coverage": {"r²SCAN": {"J_m2": -0.06, "percent_of_the_clean_work": -1.6}}, "agreement": "The methods agree on the sign. In r²SCAN, PBEsol and RPBE it lowers the work of this parting, which may not be the easiest. They span 0.17 eV, or 40% of the largest."}, "with_the_guest_on_the_face_of_the_other_material": "No form there counted, so there's no value, though that parting may be the easier one.", "notes_on_the_results": {"doubts": ["Relaxed again without the guest, the host of the form on the CuAl2 ends in another form, 0.30 eV below the clean parted cell in r²SCAN. The guest's energies there count from that host. If it takes that form only once the guest has gone, they're too high by as much.", "A form on the faces that relaxed about 1.4 eV lower isn't counted, since in it the guest or a host's atom moved to the other element's site.", "In r²SCAN, on the faces, the cell without the guest is magnetic, which may be an artefact.", "The clean CuAl2 parts more easily within itself, so this isn't where the joint would break, and its own atoms may also gain by staying on the other face.", "So its faces are metastable, and the value of a guest that disturbs them is unsure by up to about 0.5 eV."]}}, "structure": {"about": "The lowest form at the interface, relaxed in r²SCAN, in Å, from the guest outwards. The interface is normal to z.", "cell": [[6.001, 6.001, 0.0], [-12.001, 6.001, 0.0], [-0.606, -0.121, 23.986]], "atoms": "P 0.00 0.00 0.00; Cu 0.25 -1.04 -1.99; Ta -1.22 1.14 1.93; Ta 1.61 0.34 1.95; Ta -0.39 -1.67 1.93; Al 1.82 1.92 -0.34; Al -1.92 -2.02 -0.44; Al 2.79 -0.73 -0.31; Al -2.87 0.75 -0.35; Al -0.88 2.85 -0.45; Al 0.89 -2.90 -0.38; N -0.02 -0.05 3.40; Al -0.40 1.31 -3.28; Ta 0.78 3.13 1.94; Ta -3.19 -0.87 1.92; Cu -2.44 2.17 -2.18; Al 2.42 0.13 -3.12; Ta 2.41 -2.46 1.96; Cu 2.59 -2.24 -2.12; Al -1.76 -1.75 -3.33; N 1.98 1.96 3.40; N -2.02 -2.05 3.39; N -0.83 2.75 3.40; N -2.82 0.75 3.39; N 2.79 -0.85 3.41; Cu 0.38 -0.79 -4.41; N 0.79 -2.85 3.40; Cu 3.45 2.18 -2.03; Ta 3.60 2.34 1.92; Al 1.42 3.34 -2.99; Al 0.92 -3.08 -3.50; Al -3.61 0.22 -3.15; Ta -2.03 3.94 1.90; Ta 4.40 -0.45 1.92; Ta -4.03 1.94 1.91; Ta 0.40 -4.45 1.91; Al -4.67 -1.38 -0.28; Al 4.91 1.06 -0.39; Al -3.67 3.52 -0.45; Ta 1.58 0.35 4.84; Ta -1.22 1.15 4.84; Ta -0.42 -1.65 4.83; Al 3.61 -3.67 -0.34; Al -1.57 4.22 -3.24; Cu -2.51 2.20 -4.52; Al 5.44 -1.70 -0.30; Ta 0.78 3.15 4.84; Al -5.63 1.46 -0.40; Al -1.59 0.16 -5.65; Ta -3.22 -0.86 4.84; Ta 2.39 -2.46 4.84; Al 1.38 1.19 -5.66; Al 4.72 -1.87 -3.09; Cu 3.37 2.13 -4.44; N 4.79 1.16 3.39; N -4.81 -1.26 3.40; N -3.63 3.54 3.39; N 3.59 -3.66 3.40; Cu -5.83 -0.52 -2.06; Al 5.29 0.96 -3.13; N -0.02 -0.05 6.29; Al 2.46 -1.75 -5.54; Ta -6.01 -0.08 1.96; Al -4.46 3.16 -3.26; Al -0.59 -2.86 -5.68; Ta 5.20 -3.27 1.93; Ta 3.59 2.35 4.83; Ta 3.20 -5.27 1.94; Al -0.45 3.12 -5.67; Cu 3.35 -3.71 -4.18; Ta 4.39 -0.45 4.83; Ta -2.02 3.94 4.84; Ta -4.02 1.94 4.84; Ta 0.39 -4.46 4.83; N 5.58 -1.66 3.39; N -5.62 1.54 3.40; Al -3.56 -1.81 -5.59; N 1.98 1.95 6.29; N -2.02 -2.05 6.29; N 2.78 -0.85 6.28; N -0.82 2.75 6.30; Cu 0.49 -0.78 -6.88; N 0.78 -2.85 6.28; N -2.82 0.75 6.30; Al 4.35 0.09 -5.58; Cu 6.73 -0.89 -2.05; Cu -5.58 -0.79 -4.45; Al -4.64 1.29 -5.56; Al -6.51 1.38 -3.31; Al 1.40 -4.75 -5.64; Ta 7.19 -1.26 1.94; Al -7.63 -0.46 -0.37; Cu -2.49 2.26 -6.88; Al 7.65 0.41 -0.33; Ta -6.02 -0.06 4.84; Ta 5.19 -3.26 4.84; Al -3.44 4.28 -5.56; Ta 3.19 -5.26 4.84; Ta 1.58 0.35 7.72; Cu 6.50 -0.81 -4.44; Ta -0.42 -1.65 7.73; Cu 3.38 2.10 -6.86; Ta -1.22 1.15 7.76; N 4.78 1.15 6.28; N -4.82 -1.25 6.30; N -3.62 3.54 6.29; N 3.59 -3.65 6.29; Al -1.67 -1.71 -7.84; Al -0.56 1.15 -8.17; Al 5.43 -2.81 -5.59; N 7.58 0.35 3.39; N -7.62 -0.46 3.40; Ta 0.78 3.15 7.76; Cu 3.43 -3.77 -6.72; Ta -3.22 -0.85 7.77; Ta 2.39 -2.46 7.73; Al 1.45 -2.84 -7.92; Al -3.51 0.14 -7.79; N 5.58 -1.66 6.29; N -5.62 1.55 6.30; Ta 7.19 -1.26 4.83; Ta 3.58 2.35 7.73; Al 1.46 3.19 -8.15; Cu -5.61 -0.85 -6.85; Ta 4.39 -0.46 7.73; Ta -2.02 3.94 7.75; Ta 0.38 -4.45 7.73; Ta -4.02 1.94 7.76; Al 2.32 0.29 -8.64; Al 8.53 0.23 -3.17; N -0.02 -0.06 9.17; Al 4.29 -1.65 -7.97; Cu 0.22 -1.14 -9.24; Cu 6.45 -0.79 -6.79; Al -7.64 0.22 -5.48; N 2.78 -0.85 9.13; N 1.99 1.95 9.17; Al -4.55 3.18 -7.82; N 0.77 -2.86 9.16; N -2.03 -2.05 9.18; N -0.83 2.76 9.23; N -2.81 0.74 9.22; Al -1.31 3.94 -8.74; Al 5.50 1.21 -7.91; Ta -6.02 -0.06 7.76; Cu -2.83 1.97 -9.23; N 7.58 0.35 6.28; Ta 3.18 -5.25 7.74; Ta 5.19 -3.26 7.76; N -7.62 -0.46 6.29; Al -6.52 1.26 -7.78; Cu 3.75 2.42 -9.22; N 4.78 1.15 9.16; N -4.81 -1.26 9.22; N -3.63 3.55 9.18; Cu 3.39 -3.98 -9.11; N 3.59 -3.64 9.20; Ta 7.18 -1.26 7.74; Cu -5.36 -0.51 -9.20; Ta 1.61 0.32 10.58; Ta -0.40 -1.69 10.62; Ta -1.20 1.11 10.70; Al -1.48 0.24 -10.77; N 5.57 -1.66 9.20; N -5.62 1.55 9.20; Al 0.68 1.97 -10.76; Ta 2.36 -2.43 10.60; Ta 0.81 3.13 10.70; Ta -3.20 -0.88 10.75; Cu 1.16 -0.35 -11.22; Al -1.07 -2.29 -11.00; Al 1.57 -2.83 -10.86; Cu 6.70 -0.70 -9.13; Ta 3.61 2.33 10.62; Ta 4.35 -0.43 10.60; Al -3.59 -1.87 -10.76; Ta -3.99 1.94 10.65; Ta -2.04 3.97 10.66; Cu -1.64 2.61 -11.14; Ta 0.38 -4.45 10.68; Al 3.63 -0.97 -10.96; Cu 3.02 1.50 -11.22; Al 8.76 -0.05 -7.84; Al -4.22 0.86 -10.96; Al 5.82 -3.16 -9.84; N 7.56 0.36 9.16; Cu 0.05 4.30 -11.14; N -7.62 -0.45 9.18; Al -3.78 3.62 -10.93; Al 5.50 1.08 -10.86; Ta -6.01 -0.08 10.65; Ta 3.17 -5.26 10.61; Ta 5.20 -3.28 10.74; Cu 3.90 -3.46 -11.32; Ta 7.19 -1.25 10.61; Cu 6.12 -1.24 -11.32; Al -6.96 0.43 -10.95; Al 8.21 0.46 -10.97"}, "notes_on_the_results": {"doubts": ["The clean interface is only metastable. "]}, "run_times": ["relaxations with the learned potential PET-MAD, which propose the guest's sites, 3 runs (96 to 198 atoms): 83 to 507 s each on 16 vCPUs (AMD EPYC, Intel Xeon).", "r²SCAN relaxation, 4 runs (96 atoms): 77 to 697 s each on 8 vCPUs (AMD EPYC).", "r²SCAN single point, with a search for lower electronic states, in the DFT code, 2 runs (96 atoms): 359 to 537 s each on 8 vCPUs (AMD EPYC).", "PBEsol stresses of the perfect crystal, for its lattice, in the DFT code (6 atoms): 51 s on 16 vCPUs (AMD EPYC).", "PBEsol single point, with a search for lower electronic states, in the DFT code, 2 runs (96 atoms): 186 to 279 s each on 8 vCPUs (Intel Xeon).", "RPBE stresses of the perfect crystal, for its lattice, in the DFT code (6 atoms): 49 s on 16 vCPUs (AMD EPYC).", "RPBE single point, with a search for lower electronic states, in the DFT code, 2 runs (96 atoms): 194 to 235 s each on 8 vCPUs (AMD EPYC).", "r²SCAN relaxation, 15 runs (198 atoms): 404 to 1,896 s each on 16 vCPUs (AMD EPYC, AMD EPYC 9755, Intel Xeon, Intel Xeon 6975P-C).", "r²SCAN single point, with a search for lower electronic states, in the DFT code, 6 runs (198 atoms): 1,322 to 4,824 s each on 16 vCPUs (AMD EPYC, Intel Xeon, Intel Xeon 6975P-C).", "r²SCAN single point, with a search for lower electronic states, in the DFT code, in which at least one calculation stopped for want of memory: 266 s on 16 vCPUs (Intel Xeon).", "r²SCAN single point, with a search for lower electronic states, in the DFT code (198 atoms): 928 s on 32 vCPUs (AMD EPYC).", "PBEsol single point, with a search for lower electronic states, in the DFT code (198 atoms): 1,903 s on 16 vCPUs (Intel Xeon).", "PBEsol single point, with a search for lower electronic states, in the DFT code, 2 runs (198 atoms): 38 to 74 s each on one H200.", "RPBE single point, with a search for lower electronic states, in the DFT code (198 atoms): 1,313 s on 16 vCPUs (AMD EPYC 9755).", "RPBE single point, with a search for lower electronic states, in the DFT code, 2 runs (198 atoms): 30 to 178 s each on one H200.", "r²SCAN relaxation (198 atoms): 26 s on one H200.", "r²SCAN relaxation, 4 runs (198 atoms): 23 to 89 s each on one H100.", "r²SCAN single point, with a search for lower electronic states, in the DFT code (198 atoms): 482 s on one H200.", "r²SCAN single point, with a search for lower electronic states, in the DFT code, 3 runs (198 atoms): 412 to 547 s each on one H100.", "PBEsol single point, with a search for lower electronic states, in the DFT code, 3 runs (198 atoms): 78 to 81 s each on one H100.", "RPBE single point, with a search for lower electronic states, in the DFT code, 3 runs (198 atoms): 183 to 204 s each on one H100."]}